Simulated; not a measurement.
{"material": "HfO2 with Al on 3.12% of the cation sites and V on 3.12% of the cation sites, stress-free", "series": ["HfO2 with 1 Al on cation sites and 1 X on cation sites, in a cell of 32 formula units, stress-free: the element X changes", "Fluorite oxides with 1 Al on cation sites and 1 V on cation sites, in a cell of 32 formula units, stress-free: the host changes", "HfO2 with 1 X on cation sites and 1 V on cation sites, in a cell of 32 formula units, stress-free: the element X changes", "HfO2 with n Al on cation sites and n V on cation sites, in a cell of 32 formula units, stress-free: the number n changes"], "method": "Plane-wave PAW DFT in our DFT code, with static nuclei, in a neutral periodic cell of 32 formula units, Hf30AlVO64. Structures were searched with the learned potential PET-MAD, which also proposed the steps, and relaxed on r²SCAN+rVV10's forces at the k-point (¼, ¼, ¼). Values in r²SCAN, PBEsol and LDA are each relaxed again in that functional, on its own lattice, and HSE06's are single points on the r²SCAN+rVV10 structures. Energies, gaps and charges are taken on four k-points that include Γ, after a search for lower electronic states, which also tries spin in the main method, and in the others if the gap is narrow. A gap is between the last filled and the first empty level there, a defect's included. The smooth cutoff is centred at 570 eV, or 510 eV in HSE06. The cell's edges are free and its angles held. The polar phase's long axis is a, its polar and spacer layers alternate along b, and its polar axis is c. Space groups are those of the pure oxides. The starting state was tested for a plateau by relaxing its atoms further, towards 0.001 eV/Å, and then its cell if they moved, and any fall of over 0.5 meV per formula unit was kept. The reversed states and any minimum on a route weren't tested so. The cations are in one fixed quasi-random arrangement. Coordinations are Hoppe's effective ones, with their weighted bond lengths. The dopants' and vacancies' sites aren't searched again in the reversed state, so it can differ in energy. Uniform reversal is a climbing elastic band on which the rows of anions along c are held in step, as is the ions' net shift along a and b. The atoms are otherwise free. A barrier is its top over the starting state. That top wasn't tested for a second unstable direction, so a lower way may lie beside it. The polarisation is half the charge that a reversal moves along c, by Berry phases. Those phases, and the images' and the reversed state's energies, are at (¼, ¼, ¼). The steepest slope is the field along c at which the band's own path would run downhill throughout. Nothing is relaxed in a field, so it only estimates the intrinsic coercive field. Real films switch by nuclei and moving walls, at lower fields. The free path holds no atoms, and its barrier depends on the cell's size. It was searched with PET-MAD, on which its way between the saddles rests. The other methods have only the saddle that is highest in the main one.", "known_errors": ["The checks against measurements give mean differences, for r²SCAN+rVV10 unless another method is named. Our marks were set beforehand. A value's is in brackets, and changes between compositions or stresses have to be within 50% of their size, with 80% going the right way.", "The polarisation by the tetragonal route, against spontaneous ones inferred from Y-doped HfO2 films: 12% off on 3 values (mark 20%). This met our marks.", "That polarisation, against √3 times the remanent one of (111) HfO2 films with Ce, Y or Zr: 2.1 times as large on 5 values (mark 20%); the changes are 46% off; 2 of 2 go the right way. This missed our marks. A remanent value counts only the part of a film that is polar and switches.", "The steepest slope of a uniform reversal's energy against its polarisation, on the route where it's least, against the coercive fields along c of (111) HfO2 films with Ce, Y or Zr: 7.7 times as large on 5 values (mark 50%). This missed our marks. Films switch by nuclei and moving walls.", "Barriers have no measured values. Other dopants weren't checked, nor the effects of vacancies or strain.", "VASP's r²SCAN+rVV10 differs by 4% on 22 barriers (of 74 meV per formula unit on average).", "In undoped crystals, on 24 barriers (of 106 meV per formula unit on average), the differences from the RPA are 5% for r²SCAN+rVV10, 7% for r²SCAN, 5% for PBEsol, 9% for LDA and 12% for HSE06.", "The free path is searched twice, the second time harder, and the lower sound one is kept. ", "Our DFT code warns that the Berry phases' mesh is coarse, but 2×2×4 k-points changed 15 polarisations by 0.3% at most.", "Another quasi-random arrangement of the dopants changed 48 uniform barriers by 11% on average, and 37 meV per formula unit at most."], "starting_state": {"r²SCAN+rVV10": {"a_b_c_A": [5.246, 4.997, 5.032], "volume_per_cation_site_A3": 32.98, "by_element": {"Al": {"coordination": 5.2, "bond_A": 1.949, "bader_charge_e": 2.6}, "Hf": {"coordination": 6.6, "bond_A": 2.123, "bader_charge_e": 2.73}, "V": {"coordination": 4.9, "bond_A": 1.851, "bader_charge_e": 2.36}, "O": {"coordination": 3.3, "bond_A": 2.103, "bader_charge_e": -1.36}}, "mean_anion_shifts_from_fluorite_A": {"tetragonal_along_a": 0.375, "polar_along_c": 0.255, "antipolar_along_c": 0.275}}, "gap_eV": {"r²SCAN+rVV10": 1.88, "HSE06": 3.03}}, "uniform_reversal": {"by the tetragonal structure": {"motion": "The threefold oxygens go back through their fluorite sites, and the same layers end polar.", "barrier_meV_per_formula_unit": {"r²SCAN+rVV10": 49.3, "r²SCAN": 45.5, "PBEsol": 47.8, "LDA": 51.2, "HSE06": 41.3}, "polarisation_uC_per_cm2": {"r²SCAN+rVV10": 48.1, "r²SCAN": 45.0, "PBEsol": 48.9, "LDA": 53.3}, "steepest_slope_as_a_field_there_and_back_MV_per_cm": {"r²SCAN+rVV10": [12.7, 14.0], "r²SCAN": [11.4, 12.3], "PBEsol": [13.0, 14.2], "LDA": [13.8, 14.2]}, "reversed_state's_energy_meV_per_formula_unit": {"r²SCAN+rVV10": 2.1, "r²SCAN": 2.0, "PBEsol": 2.0, "LDA": 1.4}, "r²SCAN+rVV10": {"tetragonal_minimum": "a distorted one, in which only 63% of the Hf and Zr that could have eight bonds keep them", "anions'_mean_travel_against_the_cations_A": 0.513, "effective_charge_of_an_anion_over_that_travel_e": -1.93, "images": {"charge_switched_uC_per_cm2": [0.0, 7.0, 14.1, 20.9, 39.1, 48.9, 59.8, 70.8, 76.1, 82.4, 89.3, 96.2], "energy_meV_per_formula_unit": [0.0, 8.9, 26.9, 38.9, 42.7, 33.6, 26.9, 37.1, 49.4, 45.2, 31.7, 12.0, 2.1], "largest_force_left_eV_per_A": 0.03}}, "top": {"r²SCAN+rVV10": {"a_b_c_A": [5.23, 5.039, 5.038], "volume_per_cation_site_A3": 33.2, "by_element": {"Al": {"coordination": 4.1, "bond_A": 1.85, "bader_charge_e": 2.59}, "Hf": {"coordination": 6.2, "bond_A": 2.114, "bader_charge_e": 2.73}, "V": {"coordination": 4.0, "bond_A": 1.76, "bader_charge_e": 2.33}, "O": {"coordination": 3.0, "bond_A": 2.084, "bader_charge_e": -1.36}}, "mean_anion_shifts_from_fluorite_A": {"tetragonal_along_a": 0.339, "polar_along_c": -0.116, "antipolar_along_c": -0.102}}, "gap_eV": {"r²SCAN+rVV10": 2.46, "HSE06": 3.61}}}, "with the layers changing roles": {"motion": "The spacer layers turn polar as the polar ones turn into spacers. Halfway is the Pbcn structure, or the tetragonal one where the antipolar shift vanishes.", "barrier_meV_per_formula_unit": {"r²SCAN+rVV10": 51.0, "PBEsol": 51.8, "HSE06": 16.3}, "HSE06_along_the_band": {"about": "The r²SCAN+rVV10 top is image 3, where the start is 0. HSE06 was run on each inner image whose r²SCAN+rVV10 energy over the start is positive and exceeds 80% of HSE06's at that top, and its highest counts as its top. Its own path wasn't relaxed.", "energy_by_image_meV_per_formula_unit": {"2": 16.3, "3": 14.8, "4": 3.9, "5": -14.3, "6": -27.0, "7": -13.8, "8": 6.8, "9": 11.0, "10": 6.7}}, "polarisation_uC_per_cm2": {"r²SCAN+rVV10": 47.4, "r²SCAN": 44.4, "PBEsol": 48.3, "LDA": 52.0}, "steepest_slope_as_a_field_there_and_back_MV_per_cm": {"r²SCAN+rVV10": [11.2, 10.7], "r²SCAN": [12.2, 13.4], "PBEsol": [11.2, 10.6], "LDA": [15.8, 15.7]}, "reversed_state's_energy_meV_per_formula_unit": {"r²SCAN+rVV10": -3.0, "r²SCAN": -3.6, "PBEsol": -2.5, "LDA": -2.1}, "antipolar_shift_near_halfway_A": {"r²SCAN+rVV10": 0.39, "r²SCAN": 0.4, "PBEsol": 0.39, "LDA": 0.37}, "r²SCAN+rVV10": {"anions'_mean_travel_against_the_cations_A": 0.504, "effective_charge_of_an_anion_over_that_travel_e": -1.94, "images": {"charge_switched_uC_per_cm2": [0.0, 9.7, 20.9, 32.9, 38.3, 43.7, 47.9, 53.2, 61.8, 67.9, 76.2, 85.8, 94.9], "energy_meV_per_formula_unit": [0.0, 11.8, 37.2, 51.2, 47.9, 32.1, 37.9, 46.4, 42.4, 27.6, 7.0, -3.0], "largest_force_left_eV_per_A": 0.06}}, "top": {"r²SCAN+rVV10": {"a_b_c_A": [5.492, 4.964, 5.09], "volume_per_cation_site_A3": 34.69, "by_element": {"Al": {"coordination": 5.5, "bond_A": 1.934, "bader_charge_e": 2.6}, "Hf": {"coordination": 5.8, "bond_A": 2.083, "bader_charge_e": 2.73}, "V": {"coordination": 5.0, "bond_A": 1.841, "bader_charge_e": 2.39}, "O": {"coordination": 2.8, "bond_A": 2.064, "bader_charge_e": -1.36}}, "mean_anion_shifts_from_fluorite_A": {"tetragonal_along_a": 0.49, "polar_along_c": 0.088, "antipolar_along_c": 0.316}}, "gap_eV": {"r²SCAN+rVV10": 2.3, "HSE06": 3.44}}}, "across the cation planes": {"motion": "The threefold oxygens go on through a plane of cations, by the Pbcm structure. That moves charge the opposite way to the other two routes.", "barrier_meV_per_formula_unit": {"r²SCAN+rVV10": 154.7, "r²SCAN": 171.5, "PBEsol": 155.0, "LDA": 147.2, "HSE06": 189.0}, "polarisation_uC_per_cm2": {"r²SCAN+rVV10": 74.8, "r²SCAN": 77.0, "PBEsol": 74.1, "LDA": 72.6}, "steepest_slope_as_a_field_there_and_back_MV_per_cm": {"r²SCAN+rVV10": [15.3, 15.9], "r²SCAN": [16.1, 16.9], "PBEsol": [15.6, 15.8], "LDA": [16.0, 15.8]}, "reversed_state's_energy_meV_per_formula_unit": {"r²SCAN+rVV10": -2.9, "r²SCAN": -3.5, "PBEsol": -2.4, "LDA": -2.1}, "r²SCAN+rVV10": {"anions'_mean_travel_against_the_cations_A": 0.753, "effective_charge_of_an_anion_over_that_travel_e": -2.04, "images": {"charge_switched_uC_per_cm2": [0.0, 8.9, 36.0, 54.1, 74.7, 96.2, 115.0, 129.8, 142.1, 149.6], "energy_meV_per_formula_unit": [0.0, 10.8, 44.4, 88.7, 134.0, 154.7, 131.6, 83.2, 37.7, 5.8, -2.9], "largest_force_left_eV_per_A": 0.08}}, "top": {"r²SCAN+rVV10": {"a_b_c_A": [5.229, 4.942, 4.952], "volume_per_cation_site_A3": 31.99, "by_element": {"Al": {"coordination": 4.9, "bond_A": 1.931, "bader_charge_e": 2.6}, "Hf": {"coordination": 6.3, "bond_A": 2.115, "bader_charge_e": 2.72}, "V": {"coordination": 5.1, "bond_A": 1.872, "bader_charge_e": 2.34}, "O": {"coordination": 3.0, "bond_A": 2.085, "bader_charge_e": -1.35}}, "mean_anion_shifts_from_fluorite_A": {"tetragonal_along_a": 0.367, "polar_along_c": 0.62, "antipolar_along_c": 0.616}}, "gap_eV": {"r²SCAN+rVV10": 1.91, "HSE06": 3.04}}}}, "easiest_uniform_route": {"r²SCAN+rVV10": "by the tetragonal structure or with the layers changing roles (within 2 meV)", "PBEsol": "by the tetragonal structure", "LDA": "by the tetragonal structure", "HSE06": "with the layers changing roles"}, "lowest_free_path_found": {"search": "PET-MAD relaxed 14 paths, towards 3 reversed states. The one that was kept, by its r²SCAN+rVV10 top, began as the route by the tetragonal structure, taken as a moving front. It has 2 high summits in PET-MAD, of which r²SCAN+rVV10 refined 1.", "barrier_meV_per_formula_unit": {"r²SCAN+rVV10": 40.8, "PBEsol": 38.9}, "r²SCAN+rVV10": {"barrier_eV_per_cell": 1.31, "barrier_over_the_lowest_uniform_one": 0.83, "rows_of_oxygen_at_the_top": {"under a fifth of the way": 0, "on their way": 7, "over four fifths of the way": 1}}, "top": {"r²SCAN+rVV10": {"a_b_c_A": [5.212, 5.038, 5.04], "volume_per_cation_site_A3": 33.09, "by_element": {"Al": {"coordination": 4.3, "bond_A": 1.863, "bader_charge_e": 2.59}, "Hf": {"coordination": 6.3, "bond_A": 2.118, "bader_charge_e": 2.73}, "V": {"coordination": 4.4, "bond_A": 1.796, "bader_charge_e": 2.35}, "O": {"coordination": 3.0, "bond_A": 2.091, "bader_charge_e": -1.36}}, "mean_anion_shifts_from_fluorite_A": {"tetragonal_along_a": 0.329, "polar_along_c": -0.087, "antipolar_along_c": -0.062}}, "gap_eV": {"r²SCAN+rVV10": 2.57, "HSE06": 3.77}}}, "changes": {"from": "HfO2, stress-free", "the barrier to uniform reversal by the tetragonal structure, in meV per formula unit": {"r²SCAN+rVV10": -36.3, "r²SCAN": -39.1, "PBEsol": -32.0, "LDA": -27.7, "HSE06": -38.9, "methods_agree_on_the_sign": "yes"}, "the barrier to uniform reversal with the layers changing roles, in meV per formula unit": {"HSE06": -35.7, "methods_agree_on_the_sign": "yes"}, "the barrier to uniform reversal across the cation planes, in meV per formula unit": {"r²SCAN+rVV10": -13.0, "r²SCAN": -10.5, "PBEsol": -15.5, "LDA": -19.0, "HSE06": -11.1, "methods_agree_on_the_sign": "yes"}, "the barrier on the lowest free path found, in meV per formula unit": {"methods_agree_on_the_sign": "yes", "note": "The two paths lead to different reversed states, by different routes, which the methods can rank differently."}, "the polarisation that reverses by the tetragonal structure, in μC/cm²": {"r²SCAN+rVV10": -5.8, "r²SCAN": -7.2, "PBEsol": -5.5, "LDA": -3.6, "methods_agree_on_the_sign": "yes"}, "the polarisation that reverses across the cation planes, in μC/cm²": {"r²SCAN+rVV10": 6.6, "r²SCAN": 7.7, "PBEsol": 6.4, "LDA": 5.2, "methods_agree_on_the_sign": "yes"}}, "r²SCAN+rVV10_structure_at_the_top_by_the_tetragonal_structure": {"cell_A": [[10.46, 0.0, 0.0], [0.0, 10.079, 0.0], [0.0, 0.0, 10.076]], "fractional_positions": {"Al": "0.0030 0.9934 0.0194", "Hf": "0.9972 0.0092 0.5183; 0.9920 0.2351 0.2520; 0.0080 0.2382 0.7772; 0.9893 0.4888 0.0177; 0.9873 0.5085 0.5214; 0.0019 0.7560 0.2663; 0.0095 0.7493 0.7860; 0.2591 0.0160 0.2795; 0.2521 0.0061 0.7814; 0.2481 0.2552 0.0348; 0.2427 0.2570 0.5292; 0.2499 0.5020 0.7812; 0.2505 0.7503 0.0266; 0.2306 0.7521 0.5261; 0.4864 0.0088 0.0314; 0.4850 0.0067 0.5336; 0.5171 0.2477 0.2847; 0.5040 0.2554 0.7755; 0.5013 0.5111 0.0207; 0.4923 0.5080 0.5243; 0.5086 0.7520 0.2759; 0.5001 0.7517 0.7693; 0.7588 0.9916 0.2701; 0.7589 0.0080 0.7771; 0.7293 0.2425 0.0194; 0.7420 0.2414 0.5256; 0.7647 0.5012 0.2713; 0.7591 0.5099 0.7680; 0.7419 0.7526 0.0166; 0.7471 0.7541 0.5284", "V": "0.2656 0.5091 0.2762", "O": "0.1503 0.1220 0.1508; 0.1039 0.1467 0.3987; 0.1467 0.1211 0.6486; 0.0926 0.0973 0.9003; 0.0896 0.3572 0.1229; 0.1807 0.4082 0.3778; 0.0866 0.3629 0.6224; 0.1583 0.3516 0.8772; 0.1719 0.6215 0.1808; 0.0849 0.6513 0.4213; 0.1439 0.6218 0.6629; 0.1082 0.6142 0.9191; 0.0849 0.8575 0.1066; 0.1548 0.8832 0.3772; 0.0823 0.8635 0.6260; 0.1726 0.8443 0.8626; 0.3972 0.1477 0.1553; 0.3549 0.1345 0.4091; 0.3905 0.1394 0.6573; 0.3456 0.1276 0.9104; 0.3322 0.4123 0.1454; 0.4167 0.3831 0.3872; 0.3410 0.3933 0.6409; 0.4034 0.3796 0.8987; 0.4125 0.6538 0.1281; 0.3428 0.6289 0.3813; 0.3918 0.6457 0.6307; 0.3559 0.6308 0.8882; 0.3355 0.9011 0.1322; 0.4098 0.8857 0.3844; 0.3338 0.8954 0.6318; 0.4114 0.8865 0.8865; 0.6467 0.1152 0.1526; 0.6045 0.1104 0.4059; 0.6423 0.1193 0.6558; 0.5948 0.1230 0.9030; 0.5814 0.3583 0.1235; 0.6759 0.3497 0.3666; 0.5839 0.3582 0.6197; 0.6584 0.3693 0.8739; 0.6610 0.6080 0.1308; 0.5950 0.6032 0.3793; 0.6434 0.6171 0.6363; 0.6039 0.6215 0.8844; 0.5914 0.8662 0.1292; 0.6620 0.8528 0.3765; 0.5870 0.8631 0.6262; 0.6604 0.8672 0.8752; 0.9033 0.0946 0.1329; 0.8525 0.1342 0.3857; 0.8966 0.1412 0.6375; 0.8453 0.1538 0.8829; 0.8426 0.3634 0.1262; 0.9296 0.3937 0.3647; 0.8280 0.4009 0.6104; 0.9138 0.3987 0.8571; 0.9164 0.6054 0.1588; 0.8432 0.6310 0.4007; 0.8944 0.6413 0.6521; 0.8571 0.6364 0.9001; 0.8396 0.8479 0.1546; 0.9089 0.8892 0.3854; 0.8384 0.8985 0.6305; 0.9134 0.8972 0.8939"}}, "run_times": ["tighter r²SCAN+rVV10 relaxations of the phases in our DFT code, 15 runs (96 atoms): 71 to 198 s each on 8 vCPUs (AMD EPYC 9755).", "one route's r²SCAN+rVV10 relaxations and elastic bands in our DFT code, with starts and steps from PET-MAD, 4 runs (96 atoms): 922 to 1,489 s each on 8 vCPUs (AMD EPYC 9755, Intel Xeon 6975P-C).", "a search for paths with PET-MAD, and its r²SCAN+rVV10 saddles in our DFT code, 2 runs (96 atoms): 1,256 to 1,361 s each on 16 vCPUs (Intel Xeon 6975P-C, Intel Xeon Platinum 8488C).", "r²SCAN+rVV10 single points in our DFT code, with a search for lower electronic states and Bader charges (96 atoms): 2,919 s on 8 vCPUs (AMD EPYC 9755).", "the phases, bands and saddle relaxed again in r²SCAN, in our DFT code, with steps from PET-MAD (96 atoms): 2,517 s on 8 vCPUs (AMD EPYC 9755).", "tighter r²SCAN relaxations of the phases in our DFT code (96 atoms): 347 s on 8 vCPUs (AMD EPYC 9755).", "r²SCAN single points in our DFT code, with a search for lower electronic states (96 atoms): 1,017 s on 8 vCPUs (AMD EPYC 9755).", "the phases, bands and saddle relaxed again in PBEsol, in our DFT code, with steps from PET-MAD (96 atoms): 1,513 s on 8 vCPUs (AMD EPYC 9755).", "tighter PBEsol relaxations of the phases in our DFT code (96 atoms): 396 s on 8 vCPUs (AMD EPYC 9755).", "PBEsol single points in our DFT code, with a search for lower electronic states (96 atoms): 335 s on 8 vCPUs (AMD EPYC 9755).", "the phases, bands and saddle relaxed again in LDA, in our DFT code, with steps from PET-MAD (96 atoms): 2,207 s on 8 vCPUs (AMD EPYC 9755).", "tighter LDA relaxations of the phases in our DFT code (96 atoms): 273 s on 8 vCPUs (AMD EPYC 9755).", "LDA single points in our DFT code, with a search for lower electronic states (96 atoms): 241 s on 8 vCPUs (AMD EPYC 9755).", "HSE06 single points in our DFT code, with a search for lower electronic states, 2 runs (96 atoms): 84 to 92 s each on one H100.", "r²SCAN+rVV10 single points in our DFT code, with a search for lower electronic states and Berry phases (96 atoms): 3,324 s on 8 vCPUs (AMD EPYC 9755).", "r²SCAN single points in our DFT code, with a search for lower electronic states and Berry phases (96 atoms): 2,886 s on 8 vCPUs (AMD EPYC 9755).", "PBEsol single points in our DFT code, with a search for lower electronic states and Berry phases (96 atoms): 720 s on 8 vCPUs (AMD EPYC 9755).", "LDA single points in our DFT code, with a search for lower electronic states and Berry phases (96 atoms): 857 s on 8 vCPUs (AMD EPYC 9755).", "r²SCAN+rVV10 single points in our DFT code, with a search for lower electronic states, 2 runs (96 atoms): 360 to 372 s each on 8 vCPUs (AMD EPYC 9755, Intel Xeon 6975P-C)."]}